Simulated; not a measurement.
{"formula": "Ca2Mg(NO3)6·12H2O", "space_group": "R-3", "property": "orbital make-up of the electronic states", "method": {"name": "r²SCAN+rVV10, with Löwdin's projections of the states", "program": "our DFT code", "known_error": "In our tests on 61 crystals, our DFT code and VASP agreed within 0.05 eV on a centre and 1 point on a share nine times in ten, but another choice of orbitals often changes a share by 10 to 60% of itself, and typically moves a centre by 0.1 eV, or by 0.3 for an early metal's d and 0.7 for a metal's p."}, "notes": ["Our DFT code projects the states on free atoms' orbitals, made orthogonal by Löwdin's method, and our own script averages over energy, so counts and shares are approximate.", "A shell's centre is the mean energy of the middle 80% of its filled states, over all its element's atoms, and its marks are the means around their 10% and 90% points. Its count includes its share of the bonds, so a formally empty shell has one too.", "What a shell has below the lowest energy that is counted, as in the 2s bands of N, O and F, is left out, so its count can be short.", "Energies are from the valence-band top, and states are counted down to −12 eV. A shell may have gaps between its marks, so its centre is a mean and needn't be a level. Weight in a distant band can pull a mark far out, and the centre too.", "The shares of the highest filled and the lowest empty state are means over any states that are degenerate with them. Those within 0.3 eV can differ, since a flatter band nearby can outweigh that state.", "The rest of the states lies in shells that aren't named, such as most elements' outer s, or in no orbital, as between the atoms. Most metals' empty p shells aren't projected on, so their neighbours' counts and shares take in part of that weight.", "The empty d shell of Ca is projected on for the shares, and not for the counts.", "The d shell of Ca is wide enough to take in part of the neighbours' states, so its weight in the filled states can be too high.", "The remaining notes are on the crystal's structure and ground state.", "In a crystal of molecules, the gap in r²SCAN+rVV10 was typically 35 to 45% narrower than by G₀W₀ in our tests."], "values": {"filled_shells": {"N 2p": {"electrons_per_atom": 1.8, "centre_eV": -7.46, "lower_mark_eV": -8.0, "upper_mark_eV": -6.5}, "H 1s": {"electrons_per_atom": 0.4, "centre_eV": -6.69, "lower_mark_eV": -8.3, "upper_mark_eV": -3.8}, "O 2p": {"electrons_per_atom": 4.7, "centre_eV": -3.13, "lower_mark_eV": -7.6, "upper_mark_eV": -0.6}}, "shares_within_0.3_eV_of_the_valence_band_top_percent": {"O 2p": 98, "Ca 3d": 1, "the rest": 1}, "shares_within_0.3_eV_of_the_conduction_band_bottom_percent": {"O 2p": 55, "N 2p": 39, "H 1s": 2, "Ca 3d": 1, "the rest": 3}, "shares_of_the_highest_filled_state_percent": {"O 2p": 98, "Ca 3d": 1}, "shares_of_the_lowest_empty_state_percent": {"O 2p": 56, "N 2p": 39, "Ca 3d": 1, "the rest": 3}}, "structure": {"cell": {"a": 10.261, "c": 19.243}, "sites": [["Ca", "6c", 0, 0, 0.2843], ["Mg", "3a", 0, 0, 0], ["N", "18f", 0.0537, 0.4618, 0.882], ["H", "18f", 0.0082, 0.2198, 0.3821], ["H", "18f", 0.0444, 0.5156, 0.6374], ["H", "18f", 0.0769, 0.2175, 0.5955], ["H", "18f", 0.0877, 0.8714, 0.8968], ["O", "18f", 0.026, 0.8463, 0.8073], ["O", "18f", 0.0278, 0.7594, 0.4756], ["O", "18f", 0.0555, 0.5429, 0.9319], ["O", "18f", 0.0801, 0.8705, 0.6362], ["O", "18f", 0.0846, 0.1971, 0.9432]], "relaxed_in": "r²SCAN+rVV10", "starting_structure": "a calculated one from the Materials Cloud three-dimensional crystals database, as copied in the data set Massive Atomic Diversity"}, "ground_state": {"method": "r²SCAN+rVV10", "program": "our DFT code", "energy_above_hull_meV_per_atom": 0, "magnetic_order": "none"}, "run_times": {"this_property": ["Our DFT code, r²SCAN+rVV10 single point with density of states, 2 runs (63 atoms, 3×3×3 k-mesh, 7×7×7 k-mesh for the density of states): 43 s to 1.8 min each on 16 vCPUs.", "Of these, the runs added for the analysis of the shells (methods run: r²SCAN+rVV10) used 11 vCPU-minutes.", "Of these, the runs added for the analysis of the band edges (methods run: r²SCAN+rVV10) used 29 vCPU-minutes.", "A calculation may also rest on runs that weren't added for it."]}}